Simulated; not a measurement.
{"series": "The residual resistivity of Rh (fcc) with Zn on sites of Rh", "what_changes": "their number", "about": "These values are gathered from the members' own records, and the series may have further members that aren't given here. A pair of members is compared in the methods that have both. The methods disagree on it if two put it in opposite orders, each by more than any stated margin, and it's otherwise too close to tell if one is within that margin. Signs are counted likewise. A percentage is null where the mean size is within the margin. Agreement between methods doesn't show that they're right.", "quantities": [{"quantity": "the residual resistivity, in µΩ·cm", "methods_and_checks": ["The Kubo–Greenwood formula on plane-wave DFT in VASP, with our own extrapolation from an added scattering rate η to none, in three random supercells of about 200 sites, with their atoms at rest after relaxations by a learned potential and then PBEsol. The cells' scatter leaves a value unsure by several per cent or more, in all the methods alike, so close members' order is unsure. We didn't calculate whether a crystal would hold so much disorder. We compared about 680 of our results with about 3 defects for each 100 sites, in PBEsol, with the dilute limit by another method and program, which they needn't match exactly. In hosts with ample carriers, about 530 defects with no spin gave a median of 0.99 times that limit, with four fifths between 0.78 and 1.22 times, and all between 0.3 and 2.5. Another 70 weak scatterers, whose limit is under 5 µΩ·cm, gave 0.8 to 2.3 times, and 34 that were run with spin 0.2 to 1.9. In semimetals and other hosts with few carriers, 46 gave 0.1 to 3.3 times. That leaves out the cases that we call unresolved and ten whose guests lay in another place, and no larger amount was compared. The functionals share these errors, so their spread is no bound on them. This method narrowly passed its lab check on crystals. r²SCAN (or PBEsol, for three with moments) was off by a factor of 1.32 on average, where our limit for passing is 1.35, against the measured residual resistivities of 21 crystals with 2 to 26% of vacancies or solutes. It gave 0.6 to 1.3 times the measured value, but 3.5 times for one nitride whose perfect crystal is unstable. It put in the right order all ten pairs that differ only in amount, and whose measured values differ by over 20%. None had interstitials or exchanged atoms, and none was of NiAl, TiN, Ru, Mo, Rh or Ir."], "members": [{"member": "2.9 for each 100 of all its sites", "r²SCAN": 8.9, "PBEsol": 9.2, "LDA": 9.1}, {"member": "5.8 for each 100 of all its sites", "r²SCAN": 18.3, "PBEsol": 18.5, "LDA": 18.4}, {"member": "12.0 for each 100 of all its sites", "r²SCAN": 37.4, "PBEsol": 37.2, "LDA": 36.9}], "agreement": {"margin": 2.0, "all methods": {"on_each_member's_sign": {"agree": 3, "disagree": 0}, "on_each_pair's_order": {"agree": 3, "disagree": 0}}, "PBEsol against r²SCAN": {"on_each_member's_sign": {"agree": 3, "disagree": 0}, "on_each_pair's_order": {"agree": 3, "disagree": 0}, "mean_difference": 0.1, "mean_absolute_difference_as_percent_of_the_mean_size": 1.1, "mean_absolute_difference_in_changes_between_members_as_percent_of_their_mean_size": 1.8}, "LDA against r²SCAN": {"on_each_member's_sign": {"agree": 3, "disagree": 0}, "on_each_pair's_order": {"agree": 3, "disagree": 0}, "mean_difference": -0.0667, "mean_absolute_difference_as_percent_of_the_mean_size": 1.2, "mean_absolute_difference_in_changes_between_members_as_percent_of_their_mean_size": 2.5}}}]}